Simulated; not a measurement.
{"formula": "Sc3Te4", "space_group": "Cmmm", "property": "optical response and colour of a metal", "method": {"name": "r²SCAN+rVV10", "program": "dft", "known_error": "In our tests on 21 metals, its reflectance near 633 nm missed the measured one by 4 percentage points in the median, but by 19 to 28 in copper, TiN and AuAl₂, and in an earlier test by 38 in VN."}, "notes": ["The spectrum is that of independent particles, without local fields or spin–orbit coupling. The free electrons' damping isn't calculated, but taken as 0.1 eV. The transitions between bands are smeared by 0.1 eV, and their lifetimes, which would smooth peaks and dips, are left out.", "A reflectance is a flat surface's at normal incidence, and the colour is that of its mirror reflection in daylight. They and ε are means over polarisations. The film is free-standing and has that mean ε, and the sunlight is AM1.5G. The sphere is far smaller than the wavelength, and a value for a range is a mean over photon energy. The dip is the lowest clear local minimum from 390 to 750 nm, and its place is only rough.", "The lowest plasmon is taken as the first energy at which ε₁ rises through zero with an ε₂ under 2, or under 5 if that zero is sharp. The strongest peak of energy loss can lie far higher."], "structure": {"cell": {"a": 8.321, "b": 11.494, "c": 4.108}, "sites": [["Sc", "2a", 0, 0, 0], ["Sc", "4f", 0.25, 0.25, 0.5], ["Te", "4h", 0.251, 0, 0.5], ["Te", "4i", 0, 0.257, 0]], "relaxed_in": "r²SCAN+rVV10", "starting_structure": "a calculated one from the Alexandria database"}, "values": {"unscreened_plasma_energy_of_free_electrons_eV": 3.11, "least_unscreened_plasma_energy_over_polarisations_eV": 2.95, "polarisation_of_plasmon_and_onset": "none, as they are those of the mean ε", "lowest_plasmon_eV": 0.89, "interband_onset_eV": null, "width_of_clear_window_above_plasmon_eV": 0.0, "reflectance_percent": {"450 nm": 30, "550 nm": 37, "633 nm": 34, "650 nm": 33}, "permittivity_at_633_nm": {"ε1": 10, "ε2": 7.4}, "dip_in_reflectance": {"wavelength_nm": 450, "reflectance_percent": 30}, "interband_ε2": {"0.5 eV": 0.75, "0.75 eV": 0.56, "1 eV": 1.5, "1.25 eV": 2.3, "1.5 eV": 3.9, "2 eV": 7.6, "3 eV": 7.6, "5 eV": 7.7}, "colour_CIELAB": {"L*": 66, "a*": -4, "b*": 6, "C*": 7}, "sunlight_absorbed_by_an_opaque_piece_percent": 66, "daylight_through_a_10_nm_film_percent": 40, "width_of_hyperbolic_range_eV": 0.0, "absorption_of_a_small_sphere_in_water_um2_per_um3": {"400 to 700 nm": 12, "700 to 1350 nm": 4.5}, "mean_interband_ε2_from_800_to_2500_nm": 1.7}, "ground_state": {"method": "r²SCAN+rVV10", "program": "dft", "energy_above_hull_meV_per_atom": 19, "magnetic_order": "none"}, "notes_on_the_results": {"notes": ["The free electrons' plasma energy is 3.11 eV (3.1 along a, 3.0 along b and 3.2 along c). With the transitions between bands, the lowest plasmon lies at 0.89 eV, where the mean ε₁ rises through zero and ε₂, with the free electrons' part, is 2.4. With such a loss a zero counts only if its width is under a fifth of its energy, and this one's width is 0.16 eV, which depends on the assumed damping. By axis, the lowest plasmons are: none under 8 eV (a zero at 0.93 eV is too damped) along a, 0.81 eV along b and none under 8 eV (a zero at 0.93 eV is too damped) along c.", "Up to 8 eV, the mean ε₂ of the transitions between bands has local peaks of 10 at 2.4 eV and 10 at 3.7 eV. It is already over 1 at 0.3 eV, the lowest energy that is looked at, so no onset is given. But it falls under 1 higher up. Counting only energies below 5 eV, it stays there longest from 0.45 eV, and that stretch ends at 0.88 eV. It is over 1 at the plasmon, so no clear window, in which it would stay under 1, opens there.", "At 633 nm, depending on the polarisation, it reflects 31% along a, 36% along b and 34% along c, a contrast of 5 points.", "Between 0.5 and 5 eV, a small sphere of it in water absorbs with its most prominent peak at 0.82 eV, where its cross-section for each volume is 25 μm² per μm³ and ε is −3.6 + 2.6i for the polarisation that absorbs most. By 5 eV that cross-section has risen further, to 48. The sphere's plasmon needs ε₁ near −3.5 and a small ε₂.", "From 5.24 eV to 5.66 eV, ε₁ is negative for one polarisation and positive for another, and that is the widest of several such stretches. But to count as hyperbolic it has to be larger in size than ε₂ in both, and no such range is 0.05 eV wide. Within that stretch it comes nearest at 5.40 eV, where ε is 0.91 + 6.7i along a, −0.45 + 6.8i along b and 0.74 + 6.3i along c.", "The remaining notes are on the crystal's structure and ground state.", "The crystal lies 19 meV per atom above another structure of this formula, one built by analogy with a form of Y₃Te₄, in space group Pbam."]}, "run_times": {"this_property": ["r²SCAN+rVV10 single point with independent-particle optics (7 atoms, 324 k-points, 69 empty bands): 27 min on 4 vCPUs (AMD EPYC)."]}}